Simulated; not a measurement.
{"subject": "A step of wet etching: the Si–Si bond of SiH₂F–SiH₃, attacked in water by H₂O₂ with F⁻, as an oxidant, with 3 further water molecules", "context": "The cluster is a free molecule that stands for one site of silicon, with no lattice to hold it. The etchant is met in buffered HF with H₂O₂. Clusters and etchants are crossed systematically, so this needn't be a workable etch, and one step's rate isn't a film's etch rate.", "cluster_smiles": "F[SiH2:1][SiH3:2]", "etchant_smiles": "[OH:3][OH:4].[F-]", "numbered_atoms": "1 is the centre, 2 leaves it, and 3 or an atom like it attacks, and parts from 4. Protons on N, O, S and halogens are free to move, so the names are of the starting forms.", "total_charge": -1, "method": {"search": "A learned potential (OrbMol-v2), with a correction for the solvent that we fitted to DFT, searched at random for the complexes, intermediates and saddles, with protons passing directly or by way of the other molecules. It kept only paths on which the named etchant breaks the named bond, though a water may bind the centre too, and which leave the cluster's other bonds whole. So an attack by another of the molecules, on another bond or on a capping group may be faster. Most of that search ran on a quicker network that we taught to copy the potential, which then refined the lowest. All structures are closed shells, so no path by way of radicals, or of the solid's own electrons and holes, was searched.", "structures_and_vibrations": "B3LYP-D4 in PySCF, in a C-PCM continuum of water with SMD's radii (but at least 2 Å for metals), then converged the lowest candidates, followed each saddle downhill to both its ends by relaxations in short steps, and gave the vibrations, by differences of its forces. Its basis is def2-SVP on H to F, and def2-TZVP on heavier atoms without the main groups' f functions, with diffuse functions on N, chalcogens and halogens. Every structure, vibration and energy here is from DFT or beyond. ", "energies": "Final energies are single points by PySCF, in the def2-TZVPD basis with density fitting, in SMD's continuum of water at 25 °C, with SMD18's radii for Br and I and at least 2 Å for each metal. Elements past Kr have def2's scalar-relativistic core potentials, and there is no other relativity, no spin–orbit coupling and no counterpoise correction. The second continuum is C-PCM, with 1.2 times the van der Waals radii (1.32 Å for H, and at least 2.4 Å for metals) and no surface tensions. The values in a vacuum are on the same structures. There most ions with two or more negative charges don't bind their last electrons, which only the basis holds in. CCSD(T) is a composite estimate of its basis limit in a vacuum, with ωB97M-V's solvation energy added: Hartree–Fock in quadruple zeta, MP2's correlation extrapolated from triple and quadruple zeta (both by PySCF), and Psi4's DLPNO-CCSD(T) less its local MP2 in triple zeta, with its normal cut-offs, but for a tight one on pairs and looser ones on triples. The bases are jun-cc-pV(n+d)Z for H, B to F and Al to Cl, cc-pwCVnZ for the d block, and aug-cc-pwCVnZ less its highest diffuse shell for the heavier p block, with core potentials from Cu on. The d block's outer cores and the heavier p block's d shells are correlated, and other cores are frozen. On 14 small reactions of ours, the local approximation was 0.014 eV (0.6% of their mean size) from canonical CCSD(T) on average, and at most 0.04 eV (3%), and bound every complex a little too weakly.", "charges_and_bond_orders": "Charges, Wiberg's bond orders (both in intrinsic atomic orbitals) and frontier levels are ωB97M-V's in SMD. Atoms are numbered by their lines in that point's own structure, and angles are in degrees.", "free_energies": "A free energy adds to each method's energy the zero-point and thermal terms of a rigid rotor and harmonic oscillator, with Grimme's free-rotor entropy for soft modes, at 1 mol/L. Each state is the lowest arrangement that was found for it, with no symmetry number or entropy of conformers, so values are for one bond. Changes of conformer and of hydrogen bonds, the moves of protons away from an intermediate's centre or within the reactants' and products' complexes, and a metal's uptake of water are all taken to be fast.", "barriers_and_rates": "The barrier is the largest rise in free energy along the path, from the separate reactants, their complex, or any intermediate that is reached before that rise's top. B3LYP-D4, with estimated thermal terms, judges which minima off the path are so reached. But where such a minimum seemed deep enough to raise the barrier, and its way in lay within about 30 kJ/mol of that top, ωB97M-V at 25 °C settles it for all methods. Every method's barrier is along the path that is lowest by ωB97M-V, which needn't be its own lowest. Rates are Eyring's, with no tunnelling or recrossing. The continuum is that of pure water at 25 °C at every temperature, which is a rough stand-in for a hot or concentrated bath, and its own entropy is counted in the energy. Bringing molecules together costs a gas's entropy here, so a barrier from the separate reactants probably grows too fast with temperature, by roughly 15 kJ/mol in 100 K, and these rates give no reliable activation energy."}, "known_errors": "These calculations missed their check against measurements, in every method. On 31 measured rates of molecules in water, ωB97M-V's barriers are 13 kJ/mol (17%) off on average, which is over a hundredfold in rate. It orders 49 of 53 clearly different pairs of molecules' rates rightly, but its differences are about as far off as the measured ones are large. Against 19 etch rates of Si, Ge and their compounds, each taken as one site's barrier, it's 27 kJ/mol (30%) off, and orders only 16 of 21 clear pairs rightly, so it doesn't predict selectivities. Its 22 activation energies are 30 kJ/mol (51%) too low on average. No molecule tested an oxidation, fluoride's attack on Si, or any bond of Si or Ge but Si–O, and nothing tested HfO₂, ZrO₂, a low-k film or any III–V compound but AlN. For Si–Si and Si–H bonds, ωB97M-V's barriers are 4 kJ/mol (5%) off on average against five etch rates of silicon, in baths with no oxidant. In our oxidations by peroxides, ωB97M-V is on average 14 kJ/mol (about 12% of the barrier) above CCSD(T) at 100 highest saddles whose O–O is over 1.7 Å, by up to 49, but on average level with it at 292 shorter ones. So a barrier with a long O–O is probably too high, and its choice between two mechanisms with unlike O–O lengths is unreliable. The products' complex is the lowest oxidised form that was found, which may lie further steps beyond the last saddle. In our own tests, three new searches in place of the one, with an earlier and less thorough way of following them up, moved 102 barriers by 4 kJ/mol (6%) on average, 13 of them by over 10, and by at most 26. Converging and vibrating the structures again in a triple-zeta basis on every atom moved 21 smaller cases' barriers by 1.2 kJ/mol (1.4%) on average, and by at most 4. The forces leave out the grid's response. Adding it, on a finer grid, moved 34 structures' free energies by 0.3 kJ/mol on average (0.4% of a typical barrier), and by at most 3.", "separate_reactants": {"about": "The zero of every level is the cluster alone at 1 mol/L, and the etchant together with its waters at 1 mol/L, each in the continuum. That leaves out the coming together of F⁻ and H₂O₂ from a dilute bath, whose free energy is −6 kJ/mol by ωB97M-V at 1 mol/L, from three waters round each. The etchant's waters are arranged as in a further search, for forms with fewer hydrogen bonds, whose softer vibrations lower the free energy. ", "cluster": {"centre": "Si2", "centre's_charge": 0.93, "centre's_neighbours": [{"atoms": "Si2–Si3", "group": "SiH₃, which leaves", "length_ang": 2.348, "bond_order": 0.98, "charge": 0.37}, {"atoms": "Si2–F1", "group": "F", "length_ang": 1.64, "bond_order": 0.6, "charge": -0.6, "hydrogen_bonds_accepted": 0, "angle_from_the_leaving_atom": 109}, {"atoms": "Si2–H4", "group": "H", "length_ang": 1.483, "bond_order": 0.92, "charge": -0.16, "angle_from_the_leaving_atom": 113}, {"atoms": "Si2–H5", "group": "H", "length_ang": 1.483, "bond_order": 0.92, "charge": -0.16, "angle_from_the_leaving_atom": 113}], "highest_filled_eV": -10.294, "lowest_empty_eV": 0.876}, "etchant_with_its_waters": {"molecules": "H₂O₂ + F⁻ + 3 H₂O", "highest_filled_eV": -10.671, "imaginary_modes_counted_as_real_per_cm": ["10i"]}}, "mechanism": "oxidation in several steps", "lowest_path_found": [{"point": "the reactants' complex", "molecules": "Si₂H₅F + H₂O₂ + F⁻ + 3 H₂O", "free_energy_at_25_C_kJ_per_mol": {"ωB97M-V": 29.8, "PBE0-D3(BJ)": 29.0, "r²SCAN-D4": 26.0, "LC-ωPBE-D3(BJ)": 32.9, "CCSD(T)": 37.8, "ωB97M-V in C-PCM": 26.8}, "energy_without_thermal_terms_by_ωB97M-V_kJ_per_mol": -41.4, "centre": "Si2", "centre's_charge": 0.9, "centre's_neighbours": [{"atoms": "Si2–Si3", "group": "SiH₃, which leaves", "length_ang": 2.348, "bond_order": 0.97, "charge": 0.35}, {"atoms": "Si2–F1", "group": "F", "length_ang": 1.667, "bond_order": 0.54, "charge": -0.63, "hydrogen_bonds_accepted": 0, "angle_from_the_leaving_atom": 104}, {"atoms": "Si2–H10", "group": "H", "length_ang": 1.476, "bond_order": 0.92, "charge": -0.17, "angle_from_the_leaving_atom": 117}, {"atoms": "Si2–H11", "group": "H", "length_ang": 1.478, "bond_order": 0.92, "charge": -0.16, "angle_from_the_leaving_atom": 116}]}, {"point": "held point 1", "what": "No lower saddle was found for this part, in which Si2–O4 forms and H16 moves from O4 to F6. In its place this is the structure relaxed with Si2–O4 held apart, from which DFT falls to the bonded side when it's let go.", "force_left_on_that_bond_eV_per_ang": 0.09, "free_energy_at_25_C_kJ_per_mol": {"ωB97M-V": 56.0, "PBE0-D3(BJ)": 54.1, "r²SCAN-D4": 49.5, "LC-ωPBE-D3(BJ)": 59.4, "CCSD(T)": 61.7, "ωB97M-V in C-PCM": 49.1}, "energy_without_thermal_terms_by_ωB97M-V_kJ_per_mol": -15.4, "centre": "Si2", "centre's_charge": 0.91, "centre's_neighbours": [{"atoms": "Si2–Si3", "group": "SiH₃, which leaves", "length_ang": 2.352, "bond_order": 0.98, "charge": 0.36}, {"atoms": "Si2–F1", "group": "F", "length_ang": 1.644, "bond_order": 0.59, "charge": -0.6, "hydrogen_bonds_accepted": 0, "angle_from_the_leaving_atom": 107}, {"atoms": "Si2–O4", "group": "OH(O)", "length_ang": 3.367, "bond_order": 0, "charge": -0.45, "hydrogen_bonds_accepted": 1, "angle_from_the_leaving_atom": 84}, {"atoms": "Si2–H10", "group": "H", "length_ang": 1.48, "bond_order": 0.92, "charge": -0.16, "angle_from_the_leaving_atom": 114}, {"atoms": "Si2–H11", "group": "H", "length_ang": 1.481, "bond_order": 0.92, "charge": -0.16, "angle_from_the_leaving_atom": 113}]}, {"point": "intermediate 1", "what": "an adduct", "molecules": "Si₂H₆O₂F⁻ + HF + 3 H₂O", "free_energy_at_25_C_kJ_per_mol": {"ωB97M-V": 29.8, "PBE0-D3(BJ)": 28.7, "r²SCAN-D4": 21.4, "LC-ωPBE-D3(BJ)": 34.9, "CCSD(T)": 38.8, "ωB97M-V in C-PCM": 19.3}, "energy_without_thermal_terms_by_ωB97M-V_kJ_per_mol": -43.0, "centre": "Si2", "centre's_charge": 0.91, "centre's_neighbours": [{"atoms": "Si2–Si3", "group": "SiH₃, which leaves", "length_ang": 2.355, "bond_order": 0.95, "charge": 0.32}, {"atoms": "Si2–F1", "group": "F", "length_ang": 1.736, "bond_order": 0.45, "charge": -0.67, "hydrogen_bonds_accepted": 0, "angle_from_the_leaving_atom": 93}, {"atoms": "Si2–O5", "group": "O(O)", "length_ang": 1.965, "bond_order": 0.37, "charge": -0.45, "hydrogen_bonds_accepted": 2, "angle_from_the_leaving_atom": 90}, {"atoms": "Si2–H10", "group": "H", "length_ang": 1.486, "bond_order": 0.9, "charge": -0.19, "angle_from_the_leaving_atom": 119}, {"atoms": "Si2–H11", "group": "H", "length_ang": 1.489, "bond_order": 0.89, "charge": -0.19, "angle_from_the_leaving_atom": 121}]}, {"point": "saddle 1", "what": "Between the two ends of its descents, Si3–O4 forms, Si2–Si3 breaks, O4–O5 breaks, H15 moves from O8 to O5 and H20 moves from F6 to O8.", "unstable_mode_per_cm": "409i", "that_mode_mostly_changes": ["O4–O5", "Si3–O4"], "free_energy_at_25_C_kJ_per_mol": {"ωB97M-V": 69.9, "PBE0-D3(BJ)": 54.9, "r²SCAN-D4": 25.0, "LC-ωPBE-D3(BJ)": 92.6, "CCSD(T)": 63.2, "ωB97M-V in C-PCM": 53.9}, "energy_without_thermal_terms_by_ωB97M-V_kJ_per_mol": 4.1, "centre": "Si2", "centre's_charge": 1.08, "centre's_neighbours": [{"atoms": "Si2–Si3", "group": "SiH₃, which leaves", "length_ang": 2.469, "bond_order": 0.7, "charge": 0.27}, {"atoms": "Si2–F1", "group": "F", "length_ang": 1.724, "bond_order": 0.45, "charge": -0.64, "hydrogen_bonds_accepted": 1, "angle_from_the_leaving_atom": 167}, {"atoms": "Si2–O4", "group": "O(O)", "length_ang": 1.716, "bond_order": 0.64, "charge": -0.57, "hydrogen_bonds_accepted": 1, "angle_from_the_leaving_atom": 75}, {"atoms": "Si2–H10", "group": "H", "length_ang": 1.492, "bond_order": 0.85, "charge": -0.22, "angle_from_the_leaving_atom": 93}, {"atoms": "Si2–H11", "group": "H", "length_ang": 1.493, "bond_order": 0.85, "charge": -0.22, "angle_from_the_leaving_atom": 93}], "other_changing_bonds": [{"atoms": "Si3–O4", "length_ang": 2.617, "bond_order": 0.13}, {"atoms": "O4–O5", "length_ang": 1.62, "bond_order": 0.81}, {"atoms": "F6–H20", "length_ang": 1.013, "bond_order": 0.55}, {"atoms": "O8–H20", "length_ang": 1.415, "bond_order": 0.26}]}, {"point": "the products' complex", "molecules": "Si₂H₅OF₂⁻ + 4 H₂O", "free_energy_at_25_C_kJ_per_mol": {"ωB97M-V": -532.3, "PBE0-D3(BJ)": -502.5, "r²SCAN-D4": -521.2, "LC-ωPBE-D3(BJ)": -513.6, "CCSD(T)": -535.7, "ωB97M-V in C-PCM": -539.5}, "energy_without_thermal_terms_by_ωB97M-V_kJ_per_mol": -614.8, "centre": "Si2", "centre's_charge": 1.42, "centre's_neighbours": [{"atoms": "Si2–Si3", "group": "SiH₃(O), which leaves", "length_ang": 3.054, "bond_order": 0, "charge": 1.01}, {"atoms": "Si2–F1", "group": "F", "length_ang": 1.762, "bond_order": 0.44, "charge": -0.64, "hydrogen_bonds_accepted": 1}, {"atoms": "Si2–O5", "group": "O(Si)", "length_ang": 1.688, "bond_order": 0.66, "charge": -1.01, "hydrogen_bonds_accepted": 1}, {"atoms": "Si2–F6", "group": "F", "length_ang": 1.778, "bond_order": 0.42, "charge": -0.64, "hydrogen_bonds_accepted": 1}, {"atoms": "Si2–H10", "group": "H", "length_ang": 1.481, "bond_order": 0.86, "charge": -0.23}, {"atoms": "Si2–H11", "group": "H", "length_ang": 1.48, "bond_order": 0.86, "charge": -0.23}]}], "barrier": {"at_25_C_kJ_per_mol": {"ωB97M-V": 69.9, "PBE0-D3(BJ)": 54.9, "r²SCAN-D4": 49.5, "LC-ωPBE-D3(BJ)": 92.6, "CCSD(T)": 63.2, "ωB97M-V in C-PCM": 53.9}, "range_over_the_methods_kJ_per_mol": 43.1, "that_range_as_percent_of_ωB97M-V's_barrier": 62, "by_ωB97M-V_it_runs": "from the separate reactants to saddle 1", "its_parts_by_ωB97M-V_kJ_per_mol": {"energy_in_a_vacuum": -56.8, "the_continuum": 60.9, "zero_point_energy": 5.6, "thermal_enthalpy": -6.0, "minus_T_times_entropy": 66.1}, "the_same_rise_by_the_structures'_B3LYP-D4_kJ_per_mol": 57.5}, "rates": [{"celsius": 25, "barrier_by_ωB97M-V_kJ_per_mol": 69.9, "log10_of_the_rate_per_second_with_1_mol_per_L_of_etchant_with_its_parts_together": {"ωB97M-V": 0.6, "PBE0-D3(BJ)": 3.2, "r²SCAN-D4": 4.1, "LC-ωPBE-D3(BJ)": -3.4, "CCSD(T)": 1.7, "ωB97M-V in C-PCM": 3.4}}, {"celsius": 80, "barrier_by_ωB97M-V_kJ_per_mol": 81.5, "log10_of_the_rate_per_second_with_1_mol_per_L_of_etchant_with_its_parts_together": {"ωB97M-V": 0.8, "PBE0-D3(BJ)": 3.0, "r²SCAN-D4": 3.8, "LC-ωPBE-D3(BJ)": -2.6, "CCSD(T)": 1.8, "ωB97M-V in C-PCM": 3.2}}], "other_minima": [{"point": "intermediate 2", "what": "an adduct", "molecules": "Si₂H₅F₂⁻ + H₂O₂ + 3 H₂O", "free_energy_at_25_C_kJ_per_mol": {"ωB97M-V": 9.8, "PBE0-D3(BJ)": 14.7, "r²SCAN-D4": 9.1, "LC-ωPBE-D3(BJ)": 17.4, "CCSD(T)": 20.9, "ωB97M-V in C-PCM": 3.7}, "energy_without_thermal_terms_by_ωB97M-V_kJ_per_mol": -72.8, "centre": "Si2", "centre's_charge": 0.94, "centre's_neighbours": [{"atoms": "Si2–Si3", "group": "SiH₃, which leaves", "length_ang": 2.357, "bond_order": 0.95, "charge": 0.31}, {"atoms": "Si2–F1", "group": "F", "length_ang": 1.816, "bond_order": 0.39, "charge": -0.66, "hydrogen_bonds_accepted": 1, "angle_from_the_leaving_atom": 90}, {"atoms": "Si2–F6", "group": "F", "length_ang": 1.804, "bond_order": 0.4, "charge": -0.66, "hydrogen_bonds_accepted": 1, "angle_from_the_leaving_atom": 91}, {"atoms": "Si2–H10", "group": "H", "length_ang": 1.486, "bond_order": 0.91, "charge": -0.19, "angle_from_the_leaving_atom": 119}, {"atoms": "Si2–H11", "group": "H", "length_ang": 1.484, "bond_order": 0.9, "charge": -0.2, "angle_from_the_leaving_atom": 123}]}], "ways_into_side_wells": [{"from": "the reactants' complex", "to": "intermediate 2", "point": "held point 2", "what": "No lower saddle was found for this part, in which Si2–F6 forms. In its place this is the structure relaxed with Si2–F6 held apart, from which DFT falls to the bonded side when it's let go.", "force_left_on_that_bond_eV_per_ang": 0.09, "free_energy_at_25_C_kJ_per_mol": {"ωB97M-V": 39.6, "PBE0-D3(BJ)": 39.2, "r²SCAN-D4": 35.1, "LC-ωPBE-D3(BJ)": 42.1, "CCSD(T)": 43.3, "ωB97M-V in C-PCM": 39.5}, "energy_without_thermal_terms_by_ωB97M-V_kJ_per_mol": -31.4, "centre": "Si2", "centre's_charge": 0.91, "centre's_neighbours": [{"atoms": "Si2–Si3", "group": "SiH₃, which leaves", "length_ang": 2.35, "bond_order": 0.98, "charge": 0.35}, {"atoms": "Si2–F1", "group": "F", "length_ang": 1.647, "bond_order": 0.59, "charge": -0.6, "hydrogen_bonds_accepted": 0, "angle_from_the_leaving_atom": 106}, {"atoms": "Si2–F6", "group": "F", "length_ang": 3.277, "bond_order": 0, "charge": -0.68, "hydrogen_bonds_accepted": 3, "angle_from_the_leaving_atom": 82}, {"atoms": "Si2–H10", "group": "H", "length_ang": 1.479, "bond_order": 0.92, "charge": -0.16, "angle_from_the_leaving_atom": 115}, {"atoms": "Si2–H11", "group": "H", "length_ang": 1.479, "bond_order": 0.92, "charge": -0.16, "angle_from_the_leaving_atom": 114}]}], "net_reaction": {"about": "That bond's reaction with the neutral reagent, between separate molecules in the continuum with no explicit water, each at 1 mol/L but for water, which is pure. The path's own products may differ from these, as by taking up water. Against eight measured equilibria, ωB97M-V's net reactions are 28 kJ/mol (109%) too favourable for the four in which HF replaces a borate's OH, and 6 (47%) off on average for the rest.", "smiles": "F[SiH2][SiH3] + OO >> F[SiH2]O[SiH3] + O", "free_energy_at_25_C_kJ_per_mol": {"ωB97M-V": -535.8, "PBE0-D3(BJ)": -509.3, "r²SCAN-D4": -524.1, "LC-ωPBE-D3(BJ)": -523.8, "CCSD(T)": -546.3, "ωB97M-V in C-PCM": -538.2}, "energy_without_thermal_terms_by_ωB97M-V_kJ_per_mol": -553.5}, "starts_in_the_search": 8680, "series": ["Si–SiH₃, with H or F on the centre, in which what changes is the number of F groups on the centre", "SiH₂F–SiH₃ with each etchant"], "structures_ang": {"the separate cluster": ["F 0.768 0.328 -2.106", "Si 0.997 -0.154 -0.556", "Si -1.007 0.138 0.632", "H 2.106 0.674 -0.023", "H 1.417 -1.574 -0.622", "H -2.090 -0.667 0.011", "H -0.794 -0.316 2.031", "H -1.397 1.571 0.634"], "the reactants' complex": ["F -0.694 -4.064 0.474", "Si -0.338 -2.625 -0.291", "Si 0.429 -1.245 1.446", "O 0.123 -0.509 -1.612", "O -1.016 -0.048 -2.363", "F 1.145 1.648 -0.893", "O -2.620 0.821 -0.391", "O -0.824 2.694 0.411", "O 3.423 1.708 0.385", "H -1.641 -2.276 -0.892", "H 0.678 -3.050 -1.276", "H 1.771 -0.695 1.128", "H 0.541 -2.034 2.704", "H -0.507 -0.119 1.687", "H 0.572 0.362 -1.311", "H 2.553 1.668 -0.096", "H -1.658 0.226 -1.646", "H -2.707 0.150 0.303", "H -0.612 2.637 1.355", "H -2.013 1.509 -0.009", "H -0.025 2.319 -0.060", "H 3.421 0.921 0.950"], "held point 1": ["F -3.592 -2.883 -0.714", "Si -2.476 -1.676 -0.682", "Si -0.401 -2.643 -1.222", "O -0.667 1.144 -0.345", "O 0.104 1.391 -1.541", "F -0.421 3.217 0.960", "O 1.689 2.103 1.985", "O 2.610 1.465 -0.522", "O 0.542 -0.472 1.544", "H -2.545 -1.111 0.684", "H -2.934 -0.683 -1.681", "H 0.613 -1.598 -1.499", "H -0.577 -3.482 -2.438", "H 0.064 -3.510 -0.110", "H -0.185 -0.795 2.097", "H -0.609 2.041 0.172", "H 1.355 1.188 2.093", "H 1.045 1.360 -1.212", "H 0.888 2.598 1.645", "H 2.377 1.719 0.410", "H 0.101 0.038 0.822", "H 3.017 0.588 -0.446"], "intermediate 1": ["F 2.813 -2.408 -1.664", "Si 1.628 -1.210 -1.246", "Si 2.677 -0.688 0.797", "O 0.671 1.391 -0.698", "O 0.173 0.039 -0.816", "F -1.732 0.197 -2.203", "O -3.693 -0.048 -0.328", "O -0.504 2.106 1.649", "O -1.519 -0.432 1.405", "H 1.924 -0.368 -2.434", "H 0.491 -2.168 -1.310", "H 3.812 0.258 0.592", "H 3.266 -1.914 1.410", "H 1.775 -0.081 1.812", "H 0.283 1.686 0.172", "H -0.843 0.121 -1.591", "H -3.062 0.088 -1.071", "H -4.121 0.812 -0.204", "H 0.133 2.146 2.379", "H -0.951 1.229 1.747", "H -0.855 -0.437 0.683", "H -2.368 -0.320 0.920"], "saddle 1": ["F -1.882 1.183 -2.497", "Si -2.260 0.413 -1.002", "Si -2.285 -0.841 1.125", "O -0.647 -0.132 -0.789", "O 0.480 0.289 -1.875", "F 2.871 -2.575 -0.853", "O 2.305 0.558 1.874", "O 1.224 -1.587 0.632", "O 1.645 2.139 -0.243", "H -2.757 1.665 -0.362", "H -3.334 -0.431 -1.605", "H -1.998 -2.305 1.047", "H -1.435 -0.303 2.229", "H -3.700 -0.736 1.616", "H 0.516 -1.148 0.108", "H -0.097 0.746 -2.521", "H 1.779 0.844 2.636", "H 2.086 1.200 1.151", "H 1.635 -0.845 1.152", "H 2.185 -2.152 -0.240", "H 1.258 1.497 -0.892", "H 2.413 2.523 -0.692"], "the products' complex": ["F 2.094 0.027 1.429", "Si 0.368 -0.172 1.723", "Si -0.792 -2.565 0.223", "O 0.931 0.031 -1.927", "O 0.254 -1.311 0.483", "F -1.370 -0.326 2.068", "O 3.094 1.322 -0.722", "O -2.985 0.949 0.200", "O -1.235 1.710 -1.853", "H 0.663 -0.668 3.086", "H 0.153 1.245 1.353", "H -1.004 -3.344 1.467", "H -0.164 -3.436 -0.799", "H -2.098 -2.093 -0.293", "H 0.738 -0.518 -1.139", "H 1.719 0.553 -1.649", "H 2.964 2.275 -0.602", "H 2.784 0.917 0.119", "H -2.349 1.198 -0.508", "H -2.441 0.491 0.872", "H -0.890 2.589 -1.636", "H -0.434 1.127 -1.892"], "intermediate 2": ["F -1.342 -2.240 0.506", "Si -1.741 -0.683 -0.339", "Si -1.799 0.426 1.740", "O 1.606 1.175 0.849", "O 2.333 0.099 0.221", "F -2.115 0.859 -1.197", "O 2.076 0.480 -2.534", "O 1.245 -2.137 1.213", "O 0.255 2.199 -1.276", "H -2.990 -1.292 -0.867", "H -0.499 -0.823 -1.139", "H -1.490 1.881 1.650", "H -0.884 -0.168 2.754", "H -3.175 0.328 2.315", "H 1.065 1.548 0.096", "H -0.638 1.792 -1.302", "H 1.885 -0.719 0.585", "H 1.643 -0.286 -2.940", "H 1.280 -2.113 2.181", "H 2.210 0.225 -1.593", "H 0.287 -2.231 0.996", "H 0.787 1.680 -1.919"], "held point 2": ["F 0.203 -2.129 2.903", "Si 0.354 -1.201 1.550", "Si 0.908 -2.688 -0.184", "O -1.347 -0.146 -1.772", "O -2.243 0.971 -1.974", "F 0.727 0.996 -0.853", "O -0.244 2.532 0.969", "O -2.793 1.656 0.586", "O 3.172 0.103 -0.808", "H 1.402 -0.210 1.876", "H -0.960 -0.544 1.381", "H 0.871 -2.034 -1.513", "H -0.072 -3.807 -0.169", "H 2.264 -3.248 0.053", "H -0.502 0.299 -1.441", "H 3.265 -0.468 -1.584", "H -2.523 1.197 -1.044", "H -0.130 3.450 0.683", "H -2.880 0.859 1.131", "H 0.184 1.974 0.255", "H -1.888 2.007 0.799", "H 2.233 0.432 -0.846"]}, "run_times": ["search by a learned potential (OrbMol-v2) plus a model of solvation, 3 runs (14 to 22 atoms): 145 to 1,145 s each on 16 vCPUs (AMD EPYC, Intel Xeon).", "convergence of saddles, with the descents to their ends, by B3LYP-D4 in C-PCM water, in PySCF, 3 runs (22 atoms): 362 to 767 s each on 8 vCPUs (AMD EPYC).", "relaxation of the lowest candidates by B3LYP-D4 in C-PCM water, in PySCF, 4 runs (22 atoms): 238 to 782 s each on 8 vCPUs (AMD EPYC, Intel Xeon).", "vibrations by B3LYP-D4 in C-PCM water, in PySCF, 7 runs (22 atoms): 408 to 667 s each on 16 vCPUs (AMD EPYC, Intel Xeon).", "def2-TZVPD single points in PySCF, in four functionals in SMD water, and in ωB97M-V also in C-PCM and a vacuum, 12 runs (3 to 22 atoms): 18 to 832 s each on 4 vCPUs (AMD EPYC, Intel Xeon).", "search by a learned potential (OrbMol-v2) plus a model of solvation, 4 runs (3 to 9 atoms): 10 to 202 s each on 4 vCPUs (AMD EPYC).", "relaxation of the lowest candidates by B3LYP-D4 in C-PCM water, in PySCF, 5 runs (3 to 14 atoms): 17 to 205 s each on 4 vCPUs (AMD EPYC).", "vibrations by B3LYP-D4 in C-PCM water, in PySCF, 5 runs (3 to 14 atoms): 7 to 247 s each on 4 vCPUs (AMD EPYC)."]}